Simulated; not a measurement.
{"formula": "Y2Co2Zn", "space_group": "Immm", "property": "plasma frequency and Fermi velocity", "method": {"name": "r²SCAN", "program": "The DFT code and BoltzTraP2 26.3.1", "known_error": "In our tests on 28 metals, its plasma frequencies missed the measured ones by 13% in the median and were mostly too high, most of all in the magnets Fe and FeSn, at 1.7 and 2.6 times the measured."}, "notes": ["BoltzTraP2 interpolated the bands from 941 irreducible k-points. The sums over the Fermi surface are at 300 K, without spin–orbit coupling. The plasma frequency is Drude's, unscreened. All electrons are taken to have one mean free path λ, which isn't calculated. Correlations that make electrons heavier are left out.", "These are the figures of the magnetic order that is given, and can change much with that order.", "The remaining notes are on the crystal's structure and ground state.", "r²SCAN puts the magnetic metals Cr, Fe and Co too low in energy beside many of their compounds, so one that has been made can seem unstable, most of all where that element is among its competing phases.", "r²SCAN can give a metal moments that are too large, or that the real one lacks, and can choose the wrong order."], "structure": {"cell": {"a": 4.35, "b": 4.923, "c": 8.695}, "sites": [["Y", "4i", 0, 0, 0.3062], ["Co", "4g", 0, 0.2591, 0], ["Zn", "2b", 0, 0.5, 0.5]], "relaxed_in": "r²SCAN", "starting_structure": "a calculated one, made by putting other elements into a structure from the Materials Project or the Crystallography Open Database and relaxing it with the learned potential PET-OMat"}, "values": {"plasma_frequency_eV": 3.68, "rms_fermi_velocity_1e5_m_per_s": 4.12, "resistivity_times_mean_free_path_1e-16_ohm_m2": 16.2, "lowest_plasma_frequency_eV": 3.11, "highest_plasma_frequency_eV": 4.19, "resistivity_times_mean_free_path_along_best_axis_1e-16_ohm_m2": 13.2, "resistivity_times_mean_free_path_along_worst_axis_1e-16_ohm_m2": 20.2, "spin_polarisation_of_current_percent": 49}, "ground_state": {"method": "r²SCAN", "program": "dft", "energy_above_hull_meV_per_atom": 55, "magnetic_order": "ferromagnetic"}, "notes_on_the_results": {"notes": ["The plasma frequency is 4.19 eV along a, 3.68 along b and 3.11 along c, with a root mean square of 3.68.", "The resistivity times λ is 13.2 × 10⁻¹⁶ Ω m² along a, 16.8 along b and 20.2 along c, with a harmonic mean of 16.2.", "The mean plasma frequency is 3.18 eV for the majority spin and 1.86 eV for the minority spin, which add in squares. In these sums the two spins have 0.33 and 0.24 states per eV and atom, with root-mean-square velocities of 4.67 and 3.20 × 10⁵ m/s. With one relaxation time, the current's spin polarisation is 49%, in favour of the majority spin."]}, "run_times": {"this_property": ["r²SCAN single point with band energies, 5 runs (5 atoms, 960 k-points, spin-polarised): from 9 s (bands at 369 k-points) to 19 s (bands at 130 k-points) on 16 vCPUs, summing to 67 s.", "BoltzTraP2, band interpolation and Boltzmann transport, 3 runs (5 atoms): from 9 s (8 bands, 130 irreducible k-points) to 13 s (9 bands, 941 irreducible k-points) on 4 vCPUs (Intel Xeon), summing to 31 s.", "Together these used 20 vCPU-minutes."]}}